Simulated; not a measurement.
{"formula": "Sr2CrN3", "space_group": "P-1", "property": "lattice thermal conductivity", "of": {"temperature_K": 600}, "method": {"name": "the phonons' Boltzmann equation with three-phonon, four-phonon and isotope scattering, and wave-like tunnelling between branches, on forces from r²SCAN", "program": "The DFT code, phono3py 4.13 and FourPhonon 1.3, with our own scripts for the force constants", "known_error": "In our test of r²SCAN near 300 K on 7 crystals with such strongly damped phonons, it was typically a factor of 1.4 from the measured value, and mostly too low."}, "notes": ["The conductivity is a mean over directions, for the perfect lattice as it is at 0 K, whether or not that survives to this temperature.", "The force constants were fitted to the forces in 142 randomly displaced supercells, with Born charges found by perturbation theory with r²SCAN.", "The strongest bonds set the cubic forces' share, which says little of a loosely held atom.", "The carriers' medians are weighted by the heat that each mode carries, and that of the free path needn't be the product of the other two. These medians follow whichever modes still carry the heat, so more scattering can raise them.", "Branches are counted from the lowest at each wavevector.", "The phonons' mesh has 729 wavevectors, and a listed mode's share of the heat is that of all its equivalent wavevectors together. The modes nearest Γ also stand for the longer waves that the mesh misses, so their shares, and those of the lowest frequencies, depend on the mesh.", "Tunnelling between branches is in the conductivity, and is left out of the shares of the heat and of the medians.", "The grains' walls are taken to scatter every phonon. The values by axis within one grain have the bulk crystal's tunnelling.", "An element's sites are numbered in the order in which the structure lists them.", "Wavevectors q are in the reciprocal axes of the conventional cell."], "caution": "Some of these results are doubtful; see the notes after them.", "values": {"conductivity_W_per_m_K": 2.3, "conductivity_by_axis_W_per_m_K": {"a": 1.7, "b": 2.3, "c": 2.5}, "principal_conductivities_W_per_m_K": [1.7, 2.5, 2.7], "isotopically_pure_conductivity_W_per_m_K": 2.3, "conductivity_in_100_nm_grains_W_per_m_K": 1.9, "conductivity_by_axis_within_one_100_nm_grain_W_per_m_K": {"a": 1.4, "b": 1.9, "c": 2.1}, "frequency_below_which_heat_is_carried_in_100_nm_grains_cm-1": {"50%": 69, "90%": 341}, "percent_of_heat_by_the_lowest_three_branches_in_100_nm_grains": 67, "lattice_thermal_diffusivity_mm2_per_s": 0.93, "isochoric_heat_capacity_MJ_per_m3_K": 2.46, "heat_carriers": {"median_free_path_nm": 16, "median_speed_km_per_s": 3.0, "median_lifetime_ps": 4.4, "percent_of_heat_capacity_that_carries_half_the_heat": 0.62}, "frequency_below_which_heat_is_carried_cm-1": {"50%": 58, "90%": 226}, "percent_of_heat_by_frequency_cm-1": {"0 to 100": 74, "100 to 200": 14, "200 to 300": 3, "300 to 400": 1, "400 to 500": 2, "500 to 600": 0, "600 to 700": 0, "700 to 800": 2, "over 800": 4}, "percent_of_heat_by_branch": {"1": 22, "2": 26, "3": 26, "4": 2, "5": 2, "6": 2, "7 to 36": 21}, "modes_that_carry_the_most_heat": [{"branch": 3, "at": "q = (0, 0, 1/9)", "equivalent_wavevectors": 2, "frequency_cm-1": 39, "speed_km_per_s": 6.3, "lifetime_ps": 14, "percent_of_heat": 2.8}, {"branch": 3, "at": "q = (0, 1/9, 0)", "equivalent_wavevectors": 2, "frequency_cm-1": 44, "speed_km_per_s": 6.1, "lifetime_ps": 12, "percent_of_heat": 2.7}, {"branch": 2, "at": "q = (1/9, 0, 0)", "equivalent_wavevectors": 2, "frequency_cm-1": 26, "speed_km_per_s": 3.5, "lifetime_ps": 27, "percent_of_heat": 1.9}, {"branch": 3, "at": "q = (1/9, 0, 1/9)", "equivalent_wavevectors": 2, "frequency_cm-1": 46, "speed_km_per_s": 5.5, "lifetime_ps": 12, "percent_of_heat": 1.9}, {"branch": 3, "at": "q = (1/9, 0, 0)", "equivalent_wavevectors": 2, "frequency_cm-1": 40, "speed_km_per_s": 5.2, "lifetime_ps": 12, "percent_of_heat": 1.9}, {"branch": 3, "at": "q = (1/9, 1/9, 0)", "equivalent_wavevectors": 2, "frequency_cm-1": 45, "speed_km_per_s": 5.4, "lifetime_ps": 11, "percent_of_heat": 1.8}, {"branch": 2, "at": "q = (0, 0, 1/9)", "equivalent_wavevectors": 2, "frequency_cm-1": 22, "speed_km_per_s": 3.6, "lifetime_ps": 26, "percent_of_heat": 1.6}, {"branch": 1, "at": "q = (0, 1/9, 0)", "equivalent_wavevectors": 2, "frequency_cm-1": 19, "speed_km_per_s": 2.9, "lifetime_ps": 32, "percent_of_heat": 1.6}], "heat_capacity_weighted_anharmonic_linewidth_percent_of_frequency": 4.1, "cubic_forces_at_classical_thermal_displacements_percent_of_harmonic": 20, "four_phonon_percent_of_heat_carrying_phonons_scattering": 14, "tunnelling_percent_of_conductivity": 15}, "structure": {"cell": {"a": 5.716, "b": 5.952, "c": 6.644, "alpha": 72.94, "beta": 67.99, "gamma": 64.38}, "sites": [["Sr", "2i", 0.0839, 0.1851, 0.1699], ["Sr", "2i", 0.3416, 0.557, 0.3032], ["Cr", "2i", 0.3617, 0.0575, 0.6819], ["N", "2i", 0.1327, 0.3542, 0.7372], ["N", "2i", 0.3089, 0.9163, 0.4923], ["N", "2i", 0.4003, 0.8377, 0.909]], "relaxed_in": "r²SCAN", "starting_structure": "a measured one from the Crystallography Open Database"}, "ground_state": {"method": "r²SCAN", "program": "dft", "energy_above_hull_meV_per_atom": 0, "magnetic_order": "none"}, "notes_on_the_results": {"notes": ["The direction of the lowest principal value lies 3° from a.", "The conductivity would be 15% higher without four-phonon scattering, and unchanged in the relaxation-time approximation.", "Our own correction for the longest sound waves, which phono3py's mesh samples poorly, gives 13% of the conductivity.", "Tunnelling isn't calculated again for the mean values without four-phonon scattering, with one isotope of each element and in grains, but is held at 0.33 W/(m K).", "By the fitted force constants, the lowest optical mode at Γ is 99 cm⁻¹, with 90% of its kinetic energy on Sr (62% on Sr2 and 28% on Sr1); and the lowest mode of the waves that double the cell, at q = (1/2, 0, 1/2), is 51 cm⁻¹, with 78% of its kinetic energy on Sr (73% on Sr2) and 21% on N (12% on N1).", "At 600 K its phonons are strongly damped. Heat then also shifts their frequencies, which is left out, and can change the value by a third or more.", "A separate calculation of its harmonic spectrum, by frozen waves, found no imaginary mode at its own wavevectors.", "The remaining notes are on the crystal's structure and ground state.", "At its size, the gap in r²SCAN is typically 20 to 40% too narrow, by our tests, and can be under half the real one."]}, "run_times": {"this_property": ["Drawing of randomly displaced supercells: 3 s on 4 vCPUs (AMD EPYC).", "r²SCAN single point, 118 runs: from 10 s (48 atoms, 9 k-points) to 41 s (60 atoms, 3×3×3 k-mesh) on 16 vCPUs (AMD EPYC), summing to 31 min.", "r²SCAN single point, 28 runs (36 atoms): from 20 s (9 k-points) to 27 s (12 k-points) on 4 vCPUs (AMD EPYC), summing to 12 min.", "r²SCAN DFPT permittivity and Born charges with their ground state (12 atoms, 120 k-points, further k-points of its own for the field's response): 41 s on 16 vCPUs (AMD EPYC).", "phono3py and FourPhonon, phonon Boltzmann transport with three-phonon scattering and randomly sampled four-phonon processes, after a fit of force constants to given forces (12 atoms, 729 three-phonon q-points): 7.9 min on 16 vCPUs (AMD EPYC).", "Together these used 11 vCPU-hours."]}}